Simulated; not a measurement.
{"property": "how strain changes a hop's barrier", "host": "zinc-blende BN", "formula": "BN", "defect": "an interstitial Cl", "symbol": "Cl_i", "method": "Plane-wave PAW DFT, in a supercell of 256 sites with one k-point away from Γ, Gaussian smearing of 0.01 eV and no symmetry, at 0 K and without vibrations, dispersion or spin–orbit coupling. The starts are the lowest form and the highest saddle of the lowest path for long-range travel that a search with elastic bands had found in r²SCAN, without strain and with an older build. r²SCAN relaxed the atoms to 0.005 eV/Å without strain, and to 0.01 at each strain of the series. The saddle, to twice those forces, came from a minimum-mode search that tested its curvature and order once but not its ends, and was mostly followed by relaxations across that mode and our own Newton steps along it. HSE06 and PBEsol each moved the atoms again, without strain. Each method has its own lattice and elastic constants, and its cutoff's middle is 570 eV in r²SCAN, 510 eV in HSE06 and 510 eV in PBEsol. Each relaxed cell was searched for lower electronic states. A strained one starts from the unstrained structure and magnetic order, so another form may come lower under strain. Dipoles come from the stress less the perfect supercell's, averaged over the defect's own symmetry. Charged formation energies have Kumagai and Oba's correction, with r²SCAN's static permittivity and its slope in the strain. Their dipoles take the band edge's own slope, in place of the program's estimated offset. A barrier is a plain difference of energies.", "known_error": "This kind missed its check against measurements. The main methods missed five measured migration volumes, all small, by 93% of their mean size on average. Only one was in a host with a gap, germanium, where r²SCAN has the right sign but over twice the size. No saddle's anisotropy was checked. A migration volume can depend on the supercell's size, mostly in oxides and Ge. In r²SCAN a larger supercell changed 13 of 77 migration volumes by over 10% and 0.5 Å³, with a median of 19% among those. Ten of them were among the 32 in oxides, and two among the five in Ge.", "definitions": "Strain and stress are positive in tension. The conventional cell's a lies along x and its b in the plane of x and y, and tensors are listed as xx, yy, zz, yz, xz and xy. The elastic dipole is minus the formation energy's slope in the strain, with the atoms' chemical potentials fixed. The relaxation volume is that energy's slope in the pressure, where 1 Å³ is 6.24 meV/GPa. It's the crystal's change of volume at a fixed number of sites. An atom's listed neighbours are only its nearest, and may leave out bonds that are over about a tenth longer. A charged defect's values depend on where its electrons go, and have the Fermi level tied to the valence band's top unless they name the conduction band. Where a strain splits either edge, dipoles and slopes take its mean. The barrier is the saddle's energy over the lowest form's, which needn't lie beside it, and leaves out the defect's formation. The migration dipole is the saddle's less the mean over the lowest form's orientations, and a positive migration volume means that pressure raises the barrier. Under biaxial strain the crystal is a film on the named plane with a free face, and under uniaxial stress a bar along the named direction with free sides, both by linear elasticity. Slopes are for the printed orientation under each equivalent plane or direction. The series takes at each sign the one that lowers the energy most, as if the defect could turn, and does so for the form and the saddle separately, so it gives the easiest copy of this hop, which needn't be enough for long-range travel. The barrier's slopes hold only while a strain splits the lowest form's orientations by less than kT.", "notes": ["In its lowest form the added Cl has taken a site of N, and the lattice nearby has made room for the N that it ousted.", "This charge needn't be the stable one at a given Fermi level."], "host_crystal": {"space_group": "F-43m", "a_b_c_Å": {"r²SCAN": [3.61, 3.61, 3.61], "HSE06": [3.596, 3.596, 3.596], "PBEsol": [3.606, 3.606, 3.606]}, "volume_per_atom_Å3": {"r²SCAN": 5.88, "HSE06": 5.81, "PBEsol": 5.86}, "bulk_modulus_GPa": {"r²SCAN": 390, "HSE06": 404, "PBEsol": 386}, "elastic_constants_in_r²SCAN_GPa": {"C11": 823, "C12": 174, "C44": 467}, "band_gap_eV": {"r²SCAN": 5.0, "HSE06": 5.8, "PBEsol": 4.29}, "gap_under_pressure_meV_per_GPa": {"r²SCAN": 3.3, "HSE06": 3.3, "PBEsol": 2.7}}, "lowest_form": {"charge": 1, "net_spin_μB": 0, "structure_in_r²SCAN": {"point_group_within_0.04_Å": "m", "in_words": "One Cl has 4 B at 1.88 to 1.95 Å, and lies on a site of N, which in the perfect crystal has 4 neighbours at a mean 1.56 Å. One N has 1 N at 1.31 Å and 2 B at 1.37 to 1.38 Å, and lies 0.66 Å from a site of N, which in the perfect crystal has 4 neighbours at a mean 1.56 Å. One N has 1 N at 1.31 Å and 2 B at 1.43 Å, and lies 0.65 Å from a site of N, which in the perfect crystal has 4 neighbours at a mean 1.56 Å. The host's other largest moves are B by 0.55 Å, B by 0.31 Å and B by 0.31 Å.", "nearest_atoms_Å": ["N -0.64 0.67 -0.67", "N 0.64 0.45 -0.45", "Cl 0.01 -1.12 1.12", "B -1.38 -0.15 0.15", "B -1.10 1.59 -1.59", "B 1.13 1.51 0.36", "B 1.13 -0.36 -1.51", "B 1.11 -0.13 2.27", "B 1.11 -2.27 0.13", "B -1.03 -2.24 2.24"]}, "Bader_charges_and_volumes_in_r²SCAN": "Cl -0.82 e and 13.0 Å³; N -1.60 e and 7.9 Å³; N -1.47 e and 7.7 Å³; the perfect host's B +2.26 e and 1.5 Å³; the perfect host's N -2.26 e and 10.3 Å³", "elastic_dipole_eV": {"r²SCAN": [71.1, 39.4, 39.4, 0.1, 5.0, -5.0], "HSE06": [71.1, 39.6, 39.6, 0.0, 5.0, -5.0], "PBEsol": [67.8, 37.6, 37.6, 0.3, 4.7, -4.7]}, "relaxation_volume_Å3": {"r²SCAN": 20.5, "HSE06": 19.9, "PBEsol": 19.8}, "relaxation_volume_with_the_Fermi_level_at_the_conduction_band_Å3": {"r²SCAN": 21.0, "HSE06": 20.4, "PBEsol": 20.2}}, "saddle": {"charge": 1, "net_spin_μB": 0, "structure_in_r²SCAN": {"point_group_within_0.04_Å": "1", "in_words": "One Cl lies between the sites, with 1 N at 1.51 Å, 1 B at 1.60 Å and 1 B at 1.98 Å. One N has 2 B at 1.44 to 1.53 Å and 1 Cl at 1.51 Å, and lies 0.66 Å from a site of N, which in the perfect crystal has 4 neighbours at a mean 1.56 Å. The host's other largest moves are B by 0.59 Å and B by 0.32 Å.", "nearest_atoms_Å": ["N -0.64 0.40 0.08", "Cl 0.64 -0.40 -0.08", "B -1.15 1.14 -1.04", "B -1.22 -0.75 0.91", "B 1.10 -1.06 -1.46", "B 0.97 1.22 1.01"]}, "Bader_charges_and_volumes_in_r²SCAN": "Cl -0.15 e and 9.9 Å³; N -1.65 e and 8.1 Å³", "elastic_dipole_eV": {"r²SCAN": [51.3, 39.2, 49.9, 14.1, -9.4, -14.5], "HSE06": [51.5, 39.3, 49.3, 14.5, -9.6, -14.3], "PBEsol": [49.9, 37.5, 46.7, 13.3, -8.7, -13.2]}, "relaxation_volume_Å3": {"r²SCAN": 19.2, "HSE06": 18.5, "PBEsol": 18.6}, "relaxation_volume_with_the_Fermi_level_at_the_conduction_band_Å3": {"r²SCAN": 19.7, "HSE06": 19.0, "PBEsol": 19.0}}, "hop": {"largest_moves_between_its_ends": "Cl by (0.3, -0.9, 0.0) Å", "barrier_eV": {"r²SCAN": 2.95, "HSE06": 2.88, "PBEsol": 2.52}, "migration_dipole_eV": {"r²SCAN": [1.3, -10.8, 0.0, 14.1, -9.4, -14.5], "HSE06": [1.3, -10.8, -0.8, 14.5, -9.6, -14.3], "PBEsol": [2.3, -10.2, -1.0, 13.3, -8.7, -13.2]}, "migration_volume_Å3": {"r²SCAN": -1.3, "HSE06": -1.4, "PBEsol": -1.2}, "slopes_of_the_barrier": {"meV_per_%_of_biaxial_strain": {"(0 0 1)": {"r²SCAN": 95, "HSE06": 91, "PBEsol": 74}, "(0 1 0)": {"r²SCAN": -59, "HSE06": -53, "PBEsol": -59}, "(1 0 0)": {"r²SCAN": 114, "HSE06": 123, "PBEsol": 122}}, "meV_per_%_of_strain_under_uniaxial_stress": {"[1 1 0]": {"r²SCAN": 191, "HSE06": 187, "PBEsol": 168}, "[1 -1 0]": {"r²SCAN": -96, "HSE06": -95, "PBEsol": -93}, "[1 0 -1]": {"r²SCAN": -123, "HSE06": -122, "PBEsol": -117}, "[0 1 1]": {"r²SCAN": -83, "HSE06": -82, "PBEsol": -70}, "[0 1 -1]": {"r²SCAN": 197, "HSE06": 206, "PBEsol": 193}, "[1 0 1]": {"r²SCAN": 64, "HSE06": 69, "PBEsol": 56}}}, "classical_rates_with_an_assumed_prefactor_of_1e13_per_s": {"at_400_°C": {"log10_of_hops_per_s": {"r²SCAN": -9.1, "HSE06": -8.5, "PBEsol": -5.8}, "factor_at_1_GPa_of_pressure": {"r²SCAN": 1.1, "HSE06": 1.2, "PBEsol": 1.1}, "range_of_the_methods_in_decades": 3.3}}}, "agreement_of_the_methods": "Each of the defect's volumes and slopes has 3 methods. Of the 14 that aren't close to zero, they agree on every sign, and their range is a median 7% of the largest size.", "series_in_r²SCAN": {"hydrostatic_pressure": {"volume_change_%": [-1.5, 0.0, 1.5], "pressure_GPa": [6.04, 0.0, -5.69], "lowest_form": {"mean_distance_from_Cl_to_its_4_nearest_B_Å": [1.888, 1.9, 1.913]}, "saddle": {"mean_distance_from_Cl_to_its_1_nearest_N_Å": [1.5, 1.506, 1.512]}, "barrier_eV": [2.903, 2.95, 2.998]}, "biaxial_strain_on_(0 0 1)_unless_another_is_named": {"strain_%": [-2.0, -1.0, 0.0, 1.0, 2.0], "stress_GPa": [-19.91, -9.59, 0.0, 8.9, 17.17], "volume_change_per_unit_strain": 1.58, "lowest_form": {"plane": ["(1 0 0)", "(1 0 0)", null, "(0 0 1)", "(0 0 1)"], "mean_distance_from_Cl_to_its_4_nearest_B_Å": [1.873, 1.886, 1.9, 1.913, 1.926]}, "saddle": {"plane": ["(1 0 0)", "(1 0 0)", null, "(0 1 0)", "(0 1 0)"], "mean_distance_from_Cl_to_its_1_nearest_N_Å": [1.509, 1.507, 1.506, 1.515, 1.525]}, "barrier_eV": [3.398, 3.156, 2.95, 3.04, 3.124]}, "uniaxial_stress_along_[1 1 0]_unless_another_is_named": {"strain_%": [-1.0, 0.0, 1.0], "stress_GPa": [-9.6, 0.0, 8.99], "volume_change_per_unit_strain": 0.79, "lowest_form": {"direction": ["[0 1 -1]", null, "[1 -1 0]"], "mean_distance_from_Cl_to_its_4_nearest_B_Å": [1.892, 1.9, 1.908]}, "saddle": {"direction": ["[0 1 -1]", null, "[1 0 -1]"], "mean_distance_from_Cl_to_its_1_nearest_N_Å": [1.504, 1.506, 1.507]}, "barrier_eV": [2.908, 2.95, 2.952]}}, "run_times": ["r²SCAN relaxation and search for lower states of the perfect supercell, in the DFT code (256 atoms): 100 s on 8 vCPUs (AMD EPYC).", "r²SCAN relaxation and search for lower states, in the DFT code (257 atoms): 168 s on 8 vCPUs (AMD EPYC).", "r²SCAN relaxations and searches for lower states under strain of the perfect supercell, in the DFT code, 7 runs (256 atoms): 153 to 431 s each on 8 vCPUs (AMD EPYC).", "r²SCAN relaxations and searches for lower states under strain, in the DFT code (257 atoms): 982 s on 8 vCPUs (Intel Xeon).", "r²SCAN saddle search and search for lower states, in the DFT code (257 atoms): 761 s on 8 vCPUs (AMD EPYC).", "r²SCAN saddle searches and searches for lower states under strain, in the DFT code (257 atoms): 985 s on 8 vCPUs (AMD EPYC).", "HSE06 relaxation and search for lower states of the perfect supercell, in the DFT code (256 atoms): 29 s on one H200.", "HSE06 relaxation and search for lower states, in the DFT code (257 atoms): 34 s on one H200.", "HSE06 saddle search and search for lower states, in the DFT code (257 atoms): 49 s on one H200.", "PBEsol relaxation and search for lower states of the perfect supercell, in the DFT code (256 atoms): 63 s on 8 vCPUs (AMD EPYC).", "PBEsol relaxation and search for lower states, in the DFT code (257 atoms): 74 s on 8 vCPUs (AMD EPYC).", "PBEsol saddle search and search for lower states, in the DFT code (257 atoms): 179 s on 8 vCPUs (AMD EPYC)."]}